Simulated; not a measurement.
{"formula": "Na2Pb3PuSe6", "space_group": "C2/m", "property": "band gap", "method": {"name": "HSE06, without phonons or spin–orbit coupling", "program": "dft", "known_error": "We have no test on such magnets, and in our tests on four magnetic dioxides of actinides HSE06 missed the measured gap by 0.3 eV on average."}, "notes": ["Whether the gap is direct is judged in the zone of the magnetic cell, which is twice as large as the crystal's primitive cell and folds its bands.", "Spin–orbit coupling, which is left out, may narrow or close this gap.", "In our tests on 186 insulators with lead, it took 0.3 eV off the gap in the median, and up to 1.4.", "HSE06 with spin–orbit coupling isn't set up here for magnets.", "The remaining notes are on the crystal's structure and ground state.", "A partly filled 5f shell has several states in r²SCAN, and a calculation can end in one that is up to 0.1 eV per atom above the lowest, with another gap and another ranking of the magnetic orders.", "r²SCAN puts the filled 5f levels of plutonium too high and the empty ones too low, so the real gap may be much wider than r²SCAN's.", "r²SCAN+rVV10 can choose the wrong magnetic order, or give one to a crystal that really has none."], "caution": "The crystal's structure or ground state is in some doubt; see the notes after the results.", "values": {"band_gap_eV": 0.82, "gap_type": "indirect", "least_direct_gap_eV": 1.0, "band_gap_with_spin_orbit_eV": null}, "structure": {"cell": {"a": 7.385, "b": 12.647, "c": 7.392, "beta": 108.83}, "sites": [["Na", "4g", 0, 0.167, 0], ["Pb", "2c", 0, 0, 0.5], ["Pb", "4h", 0, 0.3343, 0.5], ["Pu", "2b", 0, 0.5, 0], ["Se", "4i", 0.2637, 0, 0.2442], ["Se", "8j", 0.2366, 0.3429, 0.231]], "relaxed_in": "r²SCAN+rVV10", "starting_structure": "a calculated one from the Alexandria database"}, "ground_state": {"method": "r²SCAN+rVV10", "program": "dft", "energy_above_hull_meV_per_atom": 8, "band_gap_eV": 0.39, "magnetic_order": "antiferromagnetic"}, "notes_on_the_results": {"notes": ["The remaining notes are on the crystal's structure and ground state.", "The ground state's moments on plutonium are the spins alone, without the orbital moments that spin–orbit coupling brings. The real moments on plutonium, and their order, may be quite different, or they may vanish."]}, "run_times": {"this_property": ["HSE06 single point with band energies, 2 runs (24 atoms, 12 k-points, bands at 6 k-points, spin-polarised): 23 to 42 min each on 32 vCPUs (Intel Xeon).", "PBEsol+U single point, 2 runs (24 atoms, 4 k-points, spin-polarised): 45 s to 1.9 min each on 4 vCPUs (Intel Xeon).", "PBEsol+U search for the lowest filling of the orbitals (24 atoms, 4 k-points, spin-polarised, light settings): 7.0 min on 4 vCPUs (Intel Xeon).", "Together these used 35 vCPU-hours."]}}